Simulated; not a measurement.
{"formula": "Mn9Au31", "space_group": "P4/m", "property": "orbital make-up of the electronic states", "method": {"name": "r²SCAN, with Löwdin's projections of the states", "program": "our DFT code", "known_error": "In our tests on 61 crystals, our DFT code and VASP agreed within 0.05 eV on a centre and 1 point on a share nine times in ten, but another choice of orbitals often changes a share by 10 to 60% of itself, and typically moves a centre by 0.1 eV, or by 0.3 for an early metal's d and 0.7 for a metal's p."}, "notes": ["Our DFT code projects the states on free atoms' orbitals, made orthogonal by Löwdin's method, and our own script averages over energy, so counts and shares are approximate.", "A shell's centre is the mean energy of the middle 80% of its filled states, over all its element's atoms, and its marks are the means around their 10% and 90% points. Its count includes its share of the bonds, so a formally empty shell has one too.", "Energies are from the Fermi level, and states are counted down to −12 eV. A shell may have gaps between its marks, so its centre is a mean and needn't be a level. Weight in a distant band can pull a mark far out, and the centre too.", "Densities of states are of both spins, and are converged to about 5%, except beside narrow peaks and in dips. Those at the Fermi level are averaged over about 0.1 eV, so beside a steep edge they take in its tail.", "These states are calculated without spin–orbit coupling, which would split Au 5d.", "The remaining notes are on the crystal's structure and ground state.", "r²SCAN can give a metal moments that are too large, or that the real one lacks, and can choose the wrong order."], "caution": "Some of these results are doubtful; see the notes after them.", "values": {"filled_shells": {"Mn 3d": {"electrons_per_atom": 5.4, "centre_eV": -3.52, "lower_mark_eV": -5.6, "upper_mark_eV": -2.0}, "Au 5d": {"electrons_per_atom": 9.7, "centre_eV": -4.68, "lower_mark_eV": -6.6, "upper_mark_eV": -2.7}}, "states_at_the_fermi_level_per_eV_per_atom": 0.31, "mean_states_per_eV_per_atom_in_ranges_from_the_fermi_level": {"−1.5 to 0 eV": 0.31, "−0.3 to 0 eV": 0.31, "0 to 0.3 eV": 0.29, "0 to 1.5 eV": 0.37}, "shares_at_the_fermi_level_percent": {"Mn 3d": 21, "Au 5d": 17, "the rest": 62}, "states_at_the_fermi_level_per_eV_per_atom_of_its_element": {"Mn 3d": 0.28, "Au 5d": 0.068}}, "structure": {"cell": {"a": 12.986, "c": 4.034}, "sites": [["Mn", "1a", 0, 0, 0], ["Mn", "4j", 0.2975, 0.3981, 0], ["Mn", "4k", 0.0502, 0.6517, 0.5], ["Au", "1c", 0.5, 0.5, 0], ["Au", "2e", 0, 0.5, 0], ["Au", "4j", 0.0986, 0.3027, 0], ["Au", "4j", 0.0987, 0.7989, 0], ["Au", "4j", 0.1994, 0.5997, 0], ["Au", "4k", 0.048, 0.1491, 0.5], ["Au", "4k", 0.1503, 0.4506, 0.5], ["Au", "4k", 0.2532, 0.2518, 0.5], ["Au", "4k", 0.3509, 0.5479, 0.5]], "relaxed_in": "r²SCAN", "starting_structure": "a measured one from the Crystallography Open Database"}, "ground_state": {"method": "r²SCAN", "program": "our DFT code", "energy_above_hull_meV_per_atom": 6, "magnetic_order": "antiferromagnetic"}, "notes_on_the_results": {"notes": ["Within 1.5 eV of the Fermi level the density of states, per eV and atom and averaged over about 0.1 eV, is highest (0.71) at the upper end of that range. Within 1.5 eV of the Fermi level it is lowest (0.25) at +0.40 eV.", "The rest of the states lies in shells that aren't named, such as most elements' outer s, or in no orbital, as between the atoms. At the Fermi level it is so large that the named shells are a poor description. Most metals' empty p shells aren't projected on, so their neighbours' counts and shares take in part of that weight.", "The remaining notes are on the crystal's structure and ground state.", "Its volume ends 7% larger than in the measured structure from which it began, which is beyond the usual error."]}, "run_times": {"this_property": ["Our DFT code, r²SCAN single point with density of states (80 atoms, 81 k-points, 256-point k-mesh for the density of states, spin-polarised): 66 min on 16 vCPUs (AMD EPYC)."]}}